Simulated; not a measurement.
{"material": "amorphous Ta₂O₅", "defect": "S in place of O", "method": "These results are calculated by density functional theory, in the hybrid HSE06 unless a key names another functional. The film is modelled by 6 periodic cells, with no surface, which were chosen from 8 for a low energy and a wide gap. First the learned potential PET-MAD-S 1.6 quenched them from the melt at about 70 K/ps, with springs to keep hot anions from pairing. r²SCAN then aged each by keeping whichever of over 100 local disturbances lowered it, and r²SCAN+rVV10 relaxed it to zero stress. Plain r²SCAN then relaxed its atoms once more. Each site is a random O atom of a cell. The film only relaxes about the defect, and isn't melted or annealed with it, so an impurity that was there during growth may be bonded otherwise. Our plane-wave PAW DFT code relaxed each charge at fixed volume and spin, first in r²SCAN (500 eV) from distorted starts and from the neighbouring charges' structures, and then in HSE06 (450 eV) from the best of those, at Γ. Spin–orbit coupling and zero-point motion are left out. Charged cells have Kumagai and Oba's correction, and vertical levels that of Gake et al., both in our own code, with the film's dielectric constants from perturbation theory in r²SCAN, at Γ in one to three of its cells.", "known_error": "In our tests, mostly on vacancies, H and main-group guests in oxides and nitrides, a site's thermodynamic level in HSE06 moved by 0.05 eV in VASP at the same structures (root mean square), by 0.2 in a cell four times as large, and by 0.2 with 60% more starts, which moved a mean of six sites by 0.1. Most hardly moved, and a few by 1 eV or more. Those starts moved HSE06's vertical levels by 0.4 eV, and formation energies in both HSE06 and r²SCAN by 0.2, apart from two sites in Si₃N₄. Where we compared them, HSE06's gaps of such cells lay from about 1.5 eV under measured ones (SiO₂ and AlN) to about 1 over (Nb₂O₅), so whether a level near an edge is in a real film's gap isn't settled.", "check_against_measurements": "In HSE06, eleven vertical levels in amorphous oxides were 0.9 eV from measured absorption, photoemission and detrapping energies (root mean square), which misses our bar of 0.6, though an absorption also has the attraction that these leave out. The error in a change was 1.2 eV, against 2.1 for predicting none. HSE06's thermodynamic levels in two silicate glasses failed against redox potentials in melts: under 80% of pairs were in order, and changes were worse than predicting none. A melt compensates each charge and these cells don't, and the errors follow the defect's charge, by about 1 eV for each unit.", "definitions": "A level is the Fermi level at which two relaxed charges are equal in energy, whatever barrier lies between them. A vertical level keeps the atoms of its first charge, and has no attraction between electron and hole. Each method's edges are its own highest filled and lowest empty levels of the same cell with nothing added. They can be tail states, and they and the film's own traps can lie on the miscoordinated atoms that a fast quench leaves. U is the level at which a charge gains an electron less that at which it loses one. It is given only at sites where every carrier is on or beside the defect, so its mean needn't be the difference of the mean levels. A carrier counts as spread if under about half of it lies in a sphere of 15 atoms' volume. So small a cell can't hold a shallow, hydrogen-like state. A state with no unpaired electron is spin-restricted. Each method has its own state of each charge, which is the lowest that it found, except that one with a spread carrier has to be 0.7 eV lower to count, and one with a carrier trapped elsewhere 0.5 eV. Charges that weren't tried can be lower, as the film itself can trap further carriers. A bond is any contact within 0.45 Å of the covalent radii's sum that no third atom bridges at over 80°. Formation energies have the Fermi level at the method's own valence edge, and exchange atoms with orthorhombic S₈ and O₂ molecules. They leave out what the glass itself gained, where undoing the defect shows a gain. An atom's spin or share is that in its Voronoi cell.", "charges_tried": ["+2", "+1", "0", "−1"], "site": "1 of 6", "place_angstrom": [6.14, 5.51, 0.68], "bonds_of_the_O_that_was_there_in_r2scan": "Ta at 1.87, Ta at 1.97 Å", "the_host_cells_atoms_by_number_of_bonds_in_r2scan": {"O": {"2": 53, "3": 22}, "Ta": {"5": 9, "6": 20, "7": 1}}, "structure_before_relaxing_made_from_the_r2scan_host": {"lattice_angstrom": [[11.413, -0.349, -0.217], [-0.349, 11.32, 0.13], [-0.217, 0.13, 11.125]], "positions_angstrom": {"O1": [8.39, 8.03, 9.64], "O2": [5.21, 3.06, 1.51], "O3": [7.69, 10.3, 8.72], "O4": [4.25, 1.83, 8.13], "O5": [6.27, 1.08, 4.28], "O6": [5.85, 6.81, 9.1], "O7": [4.13, 5.44, 6.31], "O8": [10.69, 1.02, 4.06], "O9": [8.63, 0.53, 6.04], "O10": [5.92, 9.08, 10.5], "O11": [3.2, 9.25, 10.87], "O12": [-0.06, 3.34, 7.17], "O13": [9.57, 10.36, 0.02], "O14": [6.86, 10.73, 1.04], "O15": [0.57, 10.47, 2.25], "O16": [1.5, 1.7, 1.94], "O17": [8.65, 8.27, 1.44], "O18": [6.28, 3.87, 9.94], "O19": [3.11, 7.39, 8.04], "O20": [9.28, 5.94, 2.8], "O21": [1.87, -0.03, 10.65], "O22": [9.98, 3.54, 9.46], "O23": [7.25, 4.32, 3.04], "O24": [9.88, 3.52, 2.8], "O25": [8.43, 2.85, 4.96], "O26": [3.79, 1.83, 3.54], "O27": [4.26, 0.06, 5.82], "O28": [0.79, 9.4, 8.11], "O29": [2.76, 4.32, 2.14], "O30": [4.85, 0.27, 10.2], "O31": [7.99, 2.65, 7.74], "O32": [5.07, 8.6, 1.82], "O33": [8.62, 4.3, 0.26], "O34": [10.56, 4.83, 5.13], "O35": [10.38, 7.06, 7.51], "O36": [-0.1, 9.56, 10.89], "O37": [4.64, -0.11, 1.82], "O38": [7.36, 7.9, 7.12], "O39": [9.51, 7.58, 5.26], "O40": [2.03, 5.76, 4.74], "O41": [10.84, 8.05, 3.03], "O42": [1.51, 5.67, 7.2], "O43": [3.31, 2.27, -0.01], "O44": [3.38, 6.04, 10.67], "O45": [-0.06, 10.22, 5.11], "O46": [5.37, 9.81, 4.08], "O47": [7.79, 2.05, 1.37], "O48": [1.08, 4.5, 9.56], "O49": [0.58, 5.94, 2.25], "O50": [5.66, 3.14, 6.14], "O51": [4.26, 6.37, 3.05], "O52": [8.23, 5.36, 8.29], "O53": [10.3, 0.76, 1.53], "O54": [6.51, 0.71, 7.27], "O55": [1.75, 1.97, 8.68], "O56": [1.31, 8.18, 5.63], "O57": [0.87, 3.44, 4.14], "O58": [4.16, 7.89, 5.22], "O59": [0.0, 1.75, 10.65], "O60": [-0.08, 3.71, 1.16], "O61": [7.08, 7.5, 3.71], "O62": [2.76, 10.75, 8.67], "O63": [1.24, 7.51, 9.92], "O64": [10.34, 6.47, 0.13], "O65": [8.16, 1.45, 9.95], "O66": [2.15, 7.98, 2.87], "O67": [8.76, 9.84, 3.85], "O68": [7.89, 5.47, 5.55], "O69": [9.85, 9.88, 6.76], "O70": [5.2, 9.53, 7.87], "O71": [10.32, 0.97, 8.2], "O72": [2.59, 10.44, 4.03], "O73": [3.85, 4.58, 8.75], "O74": [2.52, 3.27, 6.22], "Ta75": [1.1, 9.34, 3.69], "Ta76": [3.37, 2.61, 1.91], "Ta77": [4.61, 0.02, 3.74], "Ta78": [1.64, 9.44, 9.86], "Ta79": [-0.04, 2.52, 2.77], "Ta80": [3.16, 1.22, 9.7], "Ta81": [8.88, 4.51, 4.22], "Ta82": [5.29, 7.96, 3.55], "Ta83": [5.01, 10.03, 0.52], "Ta84": [5.13, 5.49, 10.12], "Ta85": [-0.27, 8.85, 6.7], "Ta86": [9.63, 10.88, 5.09], "Ta87": [9.72, 8.22, -0.1], "Ta88": [4.08, 3.7, 7.03], "Ta89": [6.92, 3.82, 1.33], "Ta90": [2.92, 6.97, 6.23], "Ta91": [0.11, 2.85, 9.08], "Ta92": [0.8, 4.33, 5.88], "Ta93": [10.36, 4.92, 1.32], "Ta94": [4.39, 11.24, 7.65], "Ta95": [8.16, 3.8, 9.28], "Ta96": [2.38, 6.06, 2.94], "Ta97": [8.63, 6.63, 6.84], "Ta98": [8.56, 0.57, 0.56], "Ta99": [8.53, 0.69, 8.09], "Ta100": [6.61, 8.67, 8.83], "Ta101": [0.32, 0.05, 0.55], "Ta102": [9.0, 7.9, 3.32], "Ta103": [2.12, 6.02, 9.21], "Ta104": [7.01, 1.89, 5.72], "S105": [6.14, 5.51, 0.68]}}, "gap_in_hse06_ev": 4.85, "gap_in_r2scan_ev": 3.75, "levels": [{"charges": "+2/+1", "above_valence_edge_in_hse06_ev": 2.54, "below_conduction_edge_in_hse06_ev": 2.31, "above_valence_edge_in_r2scan_ev": 1.67}, {"charges": "+1/0", "above_valence_edge_in_hse06_ev": 1.89, "below_conduction_edge_in_hse06_ev": 2.96, "above_valence_edge_in_r2scan_ev": 1.16}, {"charges": "0/−1", "above_valence_edge_in_hse06_ev": 4.43, "below_conduction_edge_in_hse06_ev": 0.42, "above_valence_edge_in_r2scan_ev": 3.64, "notes_on_hse06": ["Here the spin changes on the atoms beside the S, and hardly on the S itself."]}, {"charges": "+2/0", "above_valence_edge_in_hse06_ev": 2.22, "below_conduction_edge_in_hse06_ev": 2.64, "above_valence_edge_in_r2scan_ev": 1.41}], "vertical_levels": [{"from_charge": "+1", "to_charge": "0", "above_valence_edge_in_hse06_ev": 3.0, "below_conduction_edge_in_hse06_ev": 1.85}, {"from_charge": "0", "to_charge": "+1", "above_valence_edge_in_hse06_ev": 0.82, "below_conduction_edge_in_hse06_ev": 4.04}, {"from_charge": "−1", "to_charge": "0", "above_valence_edge_in_hse06_ev": 3.31, "below_conduction_edge_in_hse06_ev": 1.54}], "u_by_charge_in_hse06_ev": {"+1": -0.65, "0": 2.54}, "states_in_hse06": [{"charge": "+2", "unpaired_electrons": 0, "carriers": "on or beside the defect", "lowest_of_the_charges_tried_at_fermi_levels": "below 2.22 eV", "formation_energy_in_r2scan_ev": 0.31, "correction_included_in_hse06_ev": 0.45, "bonds_of_the_added_S": "O at 1.67, Ta at 2.52, Ta at 2.69 Å", "new_bonds_between_anions": ["O51–S105 at 1.67 Å"], "unpaired_electrons_tried_in_either_method": [0, 2], "starts": {"HSE06": 1, "r²SCAN": 15}, "largest_force_ev_per_angstrom": 0.04, "relaxed_positions_of_atoms_that_moved_over_0.15_angstrom": {"O2": [5.22, 2.91, 1.63], "O18": [6.29, 4.08, 10.35], "O31": [7.85, 2.7, 7.91], "O32": [4.96, 8.71, 1.85], "O40": [2.11, 5.68, 4.63], "O44": [3.19, 6.05, 10.56], "O47": [7.87, 1.97, 1.48], "O48": [0.96, 4.58, 9.45], "O51": [4.52, 6.25, 2.47], "O58": [4.13, 7.62, 4.92], "Ta82": [5.38, 8.12, 3.55], "Ta84": [4.94, 5.49, 10.06], "Ta89": [6.92, 3.6, 1.42], "Ta103": [1.96, 6.12, 9.12], "S105": [5.69, 5.98, 1.31]}}, {"charge": "+1", "unpaired_electrons": 1, "carriers": "on or beside the defect", "formation_energy_in_r2scan_ev": 1.98, "correction_included_in_hse06_ev": 0.16, "bonds_of_the_added_S": "Ta at 2.47, Ta at 2.57 Å", "atoms_with_most_spin": [{"atom": "S105", "spin": 0.83}], "unpaired_electrons_tried_in_either_method": [1], "starts": {"HSE06": 1, "r²SCAN": 14}, "largest_force_ev_per_angstrom": 0.025, "relaxed_positions_of_atoms_that_moved_over_0.15_angstrom": {"O2": [5.17, 3.24, 1.4], "O18": [6.32, 3.96, 10.07], "Ta84": [5.1, 5.46, 9.94], "Ta89": [6.98, 3.66, 1.35], "S105": [6.34, 6.11, 0.91]}}, {"charge": "0", "unpaired_electrons": 0, "lowest_of_the_charges_tried_at_fermi_levels": "above 2.22 eV and below 4.43 eV", "formation_energy_in_r2scan_ev": 3.14, "bonds_of_the_added_S": "Ta at 2.29, Ta at 2.45 Å", "unpaired_electrons_tried_in_either_method": [0], "starts": {"HSE06": 1, "r²SCAN": 9}, "largest_force_ev_per_angstrom": 0.019, "relaxed_positions_of_atoms_that_moved_over_0.15_angstrom": {"O6": [5.8, 6.82, 8.95], "S105": [6.4, 6.09, 0.88]}}, {"charge": "−1", "unpaired_electrons": 1, "carriers": "on or beside the defect", "lowest_of_the_charges_tried_at_fermi_levels": "above 4.43 eV", "formation_energy_in_r2scan_ev": 6.78, "correction_included_in_hse06_ev": -0.04, "bonds_of_the_added_S": "Ta at 2.30, Ta at 2.38 Å", "atoms_with_most_spin": [{"atom": "Ta89", "spin": 0.34, "from_the_added_atom_angstrom": 2.4, "bonds": "O at 1.89, O at 1.91, O at 2.05, O at 2.10, O at 2.26, S at 2.38 Å"}, {"atom": "Ta84", "spin": 0.28, "from_the_added_atom_angstrom": 2.3, "bonds": "O at 1.84, O at 1.92, O at 2.01, O at 2.17, S at 2.30 Å"}], "unpaired_electrons_tried_in_either_method": [1], "starts": {"HSE06": 1, "r²SCAN": 9}, "largest_force_ev_per_angstrom": 0.027, "relaxed_positions_of_atoms_that_moved_over_0.15_angstrom": {"O2": [5.16, 3.17, 1.4], "O23": [7.3, 4.19, 2.97], "Ta81": [8.75, 4.46, 4.15], "Ta89": [6.88, 3.88, 1.13], "S105": [6.38, 6.19, 0.93]}}]}